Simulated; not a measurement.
{"step": "Ta(CH3NCH2)* → Ta* + CH3NCH2*", "face": "Al₃Ta(110)", "about": "Part of a network of reactions for the thermal atomic layer deposition of Al3Ta on itself. The slab was cut from the crystal at rev-vdW-DF2's lattice (a = 3.846, c = 8.550 Å), and is 8.1 Å thick, with its lowest 57% of atoms held and Al outermost. In rev-vdW-DF2 it had the lowest surface energy of 23 endings of 9 low-index faces that aren't polar, each in its smallest cell, at chemical potentials midway between those of the film's equilibria with its two neighbouring solids. In rev-vdW-DF2's tests of this slab with Cl, CO and an adatom, a finer k-mesh than the energies' moved an energy of adsorption by up to 0.01 eV (0.7%), a wider cell (where the site was the same) by 0.01 eV (0.6%), and more held layers by 0.04 eV (2.3%), where the percentages are of those energies' mean size.", "method": "Plane-wave PAW DFT in our DFT code. rev-vdW-DF2 made the structures and vibrations, from starts that learned potentials proposed, and r²SCAN+rVV10, optB88-vdW and RPBE are single points on those structures. optB88-vdW is close kin to rev-vdW-DF2, so their agreement shows little, and RPBE has no dispersion, so it binds large fragments too weakly. A star marks what is adsorbed. Each fragment is alone in its cell on a clean face, where a film that grows is crowded and rough. Energies are electronic, with no zero-point energy unless they say so. The slab is Al66Ta18, with its lowest 48 atoms held, in a cell of 1.40 nm² by 25 Å, with a dipole correction. Its k-mesh is 2×2 shifted for structures and 3×3 for energies, which are extrapolated from a Gaussian smearing of 0.2 eV. Each energy had a search for lower electronic states. rev-vdW-DF2's also tested for a magnet, and the other methods have spin only where it found one. Wavenumbers are with the slab held still, so by the reduced mass the stretch of a bond to one of its atoms is too low, by up to about half where that atom is much the lighter. Reactants and products are each at their lowest found, and apart, from runs that aren't among those timed here. Atoms count as bonded within 1.22 times the sum of their covalent radii plus 0.1 Å, and hollows of different stacking aren't told apart.", "search": "The learned potential PET-MAD began 18 scans and 40 guesses with the bonds half made, and refined the lowest, which it also tried at 24 other places. Another learned potential climbed from 32 copies of the lowest tops. DFT tried 4 of the lowest paths, and a lower one may exist. Moves between sites and conformers are taken to be faster than the step. One calculator jumped between all these structures, which is the likely cause of any warning on its trajectory's energy.", "known_errors": ["Against 15 barriers of small molecules on Ru, Rh, Ir and NiAl, derived from measurements (three are those of functionals that match molecular beams, one of them RPBE), the mean absolute error was 0.41 eV (46% of the mean size) in rev-vdW-DF2, 0.50 (55%) in r²SCAN+rVV10, 0.35 (39%) in optB88-vdW and 0.16 (18%) in RPBE. On average rev-vdW-DF2 put the 7 from the gas 0.56 eV (77%) too low, the 5 splittings on the surface 0.29 eV (31%) too low and the 3 recombinations 0.28 eV (22%) too high. In rev-vdW-DF2, 29 differences between them of over 0.2 eV (0.87 on average) were 58% off, and 86% had the right sign. So rev-vdW-DF2 missed our pass mark (0.2 eV and 25%, with differences under 50% off and 85% right in sign). RPBE met it. Trends between faces are barely tested. No measured case had a halogen, a precursor or a large ligand, or was on Mo or a silicide.", "In all 26 whole reactions that were checked against tabulated enthalpies (of metal halides, carbonyls and RuO₄), all four methods put the way from the gaseous precursor to the film too far uphill, by a mean 1.6 to 1.9 eV a molecule (47% to 57% of the mean size). Their spread doesn't show this error, and how it's shared among the steps is unknown.", "A random 162 steps were searched again on PET-MAD alone, about three times as hard and from another seed. In rev-vdW-DF2 its top was over 0.1 eV lower (about 14% of a typical barrier) in 24, and that much higher in 11. Only 10 of the lower ones were converged saddles that lead to the products, and those were at most 0.5 eV lower.", "As a test of the program alone, VASP made r²SCAN+rVV10 single points on the same structures for 1099 steps of smaller fragments without spin. Its barriers differed from our DFT code's by a mean 0.004 eV (0.6% of their mean size), and by at most 0.03."], "outcome": "The top is a saddle that was converged on DFT's forces, with a negative curvature along its mode. DFT relaxations from its two sides gave the structures before and after it. Those could stop at 0.05 eV/Å, so either may be a shelf and no true minimum.", "top_above_the_reactants_eV": {"rev-vdW-DF2": 1.6, "r²SCAN+rVV10": 1.79, "optB88-vdW": 1.55, "RPBE": 1.44, "range": "0.35 eV, 22% of their mean size (0.24 eV without RPBE)"}, "reaction_energy_eV": {"rev-vdW-DF2": 1.1, "r²SCAN+rVV10": 1.26, "optB88-vdW": 1.06, "RPBE": 1.18, "range": "0.20 eV, 17% of their mean size (0.20 eV without RPBE)", "signs": "agree"}, "rates": {"about": "By transition-state theory, at kT/h over the highest in free energy of the top and the two sides, with no tunnelling, diffusion or count of equivalent paths. Where two fragments meet, a constant is per site, and is to be multiplied by both coverages. The adsorbate's atoms vibrate harmonically on a rigid slab, with imaginary modes and those under 50 cm⁻¹ raised to that, which understates the entropy of what is loosely bound.", "°C": [200, 300, 400], "forward": {"rev-vdW-DF2_zero_point_change_to_the_top_eV": -0.01, "rev-vdW-DF2_prefactor_over_the_top_at_300_°C_per_s": "5.9e+13", "log10_rate_constant_per_s": {"rev-vdW-DF2": [-3.2, -0.2, 1.9], "r²SCAN+rVV10": [-5.2, -1.8, 0.5], "optB88-vdW": [-2.7, 0.2, 2.3], "RPBE": [-1.5, 1.2, 3.1], "range": [3.7, 3.0, 2.6], "range_without_RPBE": [2.5, 2.0, 1.8]}}, "backward": {"rev-vdW-DF2_zero_point_change_to_the_top_eV": -0.02, "rev-vdW-DF2_prefactor_over_the_top_at_300_°C_per_s": "6.1e+13", "log10_rate_constant_per_s": {"rev-vdW-DF2": [8.6, 9.6, 10.2], "r²SCAN+rVV10": [8.3, 9.4, 10.1], "optB88-vdW": [8.7, 9.7, 10.3], "RPBE": [11.2, 11.7, 12.1], "range": [2.9, 2.3, 2.0], "range_without_RPBE": [0.4, 0.3, 0.2]}}}, "in_rev-vdW-DF2": {"apart": {"Ta(CH3NCH2)*": "Ta to 5 Al and 1 Ta; C to 1 Al; N to 1 Al", "Ta*": "Ta to 6 Al and 1 Ta", "CH3NCH2*": "C to 1 Ta; N to 2 Al"}, "along_the_path": {"before": {"eV_against_the_top_on_the_structures_mesh": -0.78, "parting_Ta1–C2_Å": 2.21, "bonded": "Ta to 5 Al and 1 Ta; C to 1 Al; N to 1 Al"}, "top": {"eV_against_the_top_on_the_structures_mesh": 0.0, "parting_Ta1–C2_Å": 3.45, "bonded": "Ta to 5 Al and 1 Ta; N to 1 Al"}, "after": {"eV_against_the_top_on_the_structures_mesh": -0.07, "parting_Ta1–C2_Å": 4.97, "bonded": "Ta to 5 Al and 1 Ta; N to 1 Al"}}, "at_the_top": {"bonds_to_the_slab_Å": {"Ta1–Ta(s)": [2.5], "Ta1–Al(s)": [2.71, 2.73, 2.76, 2.79, 3.37], "N5–Al(s)": [1.99]}, "own_bonds_Å": {"C2–H3": 1.09, "C2–H4": 1.1, "C2–N5": 1.31, "N5–C6": 1.46, "C6–H7": 1.1, "C6–H8": 1.1, "C6–H9": 1.1}, "bader_charge_e": -0.8, "bader_charges_e": {"Ta1": -0.42, "C2": 0.5, "H3": 0.05, "H4": 0.04, "N5": -1.35, "C6": 0.32, "H7": 0.01, "H8": 0.02, "H9": 0.03}, "work_function_eV": {"clean": 4.01, "with_it": 3.63}, "d_band_centre_of_the_bonded_atoms_when_clean_eV": 0.47, "largest_move_of_a_slab_atom_Å": 0.21, "wavenumbers_cm-1": "61i 66 72 77 106 112 152 201 213 296 503 604 822 925 1070 1089 1211 1350 1393 1423 1436 1510 2910 2969 2978 3010 3071", "structure_Å": "Ta1 0.00 0.00 1.09; C2 -2.91 1.09 2.59; H3 -2.85 0.14 2.06; H4 -2.45 1.17 3.58; N5 -3.69 2.03 2.13; C6 -3.86 3.25 2.92; H7 -3.75 3.04 3.99; H8 -4.86 3.67 2.73; H9 -3.11 4.00 2.61; Ta(s) 0.10 -0.03 -1.41; Al(s) -2.61 0.01 -1.03; Al(s) -1.23 2.22 0.14; Al(s) 1.44 -2.22 0.20; Al(s) 1.46 2.16 0.18; Al(s) -1.27 -2.25 0.19; Al(s) -4.04 2.11 0.17"}}, "run_times": ["a search for a fragment's poses with the learned potential PET-MAD (93 atoms): 584 s on 16 vCPUs (AMD EPYC).", "a search for a step's saddles with the learned potential PET-MAD (93 atoms): 1,853 s on 16 vCPUs (AMD EPYC).", "rev-vdW-DF2 search for a saddle and its ends in our DFT code, with the learned potential PET-MAD choosing the steps, 2 runs (93 atoms): 823 to 1,630 s each on 16 vCPUs (AMD EPYC, Intel Xeon).", "rev-vdW-DF2 relaxation of a slab in our DFT code (84 atoms): 35 s on 16 vCPUs (AMD EPYC).", "rev-vdW-DF2 single point on a slab in our DFT code, with a search for lower electronic states, 3 runs (84 to 93 atoms): 18 to 343 s each on 16 vCPUs (AMD EPYC, Intel Xeon).", "r²SCAN+rVV10 single point on a slab in our DFT code, with a search for lower electronic states, 2 runs (84 to 93 atoms): 126 to 165 s each on 16 vCPUs (AMD EPYC).", "optB88-vdW single point on a slab in our DFT code, with a search for lower electronic states, 2 runs (84 to 93 atoms): 29 to 71 s each on 16 vCPUs (AMD EPYC).", "RPBE single point on a slab in our DFT code, with a search for lower electronic states, 2 runs (84 to 93 atoms): 28 to 102 s each on 16 vCPUs (AMD EPYC).", "searches for saddles and their ends with a learned potential, and not DFT (93 atoms): 31 s on one shared H100.", "rev-vdW-DF2 force constants of an adsorbate by finite differences in our DFT code, 2 runs (93 atoms): 453 to 1,677 s each on 16 vCPUs (AMD EPYC, Intel Xeon)."]}